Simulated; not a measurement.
{"formula": "Sc5AuAl4", "space_group": "P4/mmm", "property": "electric field gradients and quadrupole couplings", "method": {"name": "r²SCAN", "program": "dft", "known_error": "These runs use's own PAW data, which differ from the ground state's."}, "notes": ["The gradients are for atoms at rest. Vzz is the tensor's principal value of largest size. A coupling is the size of eQVzz/h, for the isotope's tabulated quadrupole moment Q (Stone, IAEA, INDC(NDS)-0833, 2021). A site's number counts its element's sites in the structure's order.", "Spin–orbit coupling is left out, which can move the gradients at and beside Au. In our tests it moved some heavy elements' by next to nothing, and Bi's in Bi₂Se₃ by over half."], "caution": "Some of these results are doubtful; see the notes after them.", "values": {"sites": {"Sc1": {"Vzz_1e21_V_per_m2": 0.0}, "Sc2": {"Vzz_1e21_V_per_m2": 0.02}, "Sc3": {"Vzz_1e21_V_per_m2": 0.28, "asymmetry": 0.0, "isotope": "45Sc", "quadrupole_coupling_size_MHz": 1.48, "highest_NQR_line_MHz": 0.317}, "Au": {"Vzz_1e21_V_per_m2": -4.5, "asymmetry": 0.0, "Vzz_axis": "along c", "isotope": "197Au", "quadrupole_coupling_size_MHz": 59.6, "highest_NQR_line_MHz": 29.8}, "Al1": {"Vzz_1e21_V_per_m2": 0.11, "asymmetry": 0.0, "isotope": "27Al", "quadrupole_coupling_size_MHz": 0.377, "highest_NQR_line_MHz": 0.113}, "Al2": {"Vzz_1e21_V_per_m2": -0.06, "asymmetry": 0.0, "isotope": "27Al", "quadrupole_coupling_size_MHz": 0.205, "highest_NQR_line_MHz": 0.062}}}, "structure": {"cell": {"a": 3.396, "c": 16.721}, "sites": [["Sc", "1a", 0, 0, 0], ["Sc", "2g", 0, 0, 0.1991], ["Sc", "2g", 0, 0, 0.4014], ["Au", "1d", 0.5, 0.5, 0.5], ["Al", "2h", 0.5, 0.5, 0.0994], ["Al", "2h", 0.5, 0.5, 0.2983]], "relaxed_in": "r²SCAN", "starting_structure": "a calculated one from the Alexandria database"}, "ground_state": {"method": "r²SCAN", "program": "dft", "energy_above_hull_meV_per_atom": 26, "magnetic_order": "none"}, "notes_on_the_results": {"notes": ["By Löwdin's projections in the DFT code, Au's d orbitals hold 9.57 electrons, and dxy + dx²−y² − (dxz + dyz)/2 − dz² is +0.01, with z along the axis of Vzz. These counts move charge from anions to cations, so they compare only between sites with like neighbours, and to about 0.03 electron. A positive imbalance makes Vzz more positive, but uneven p orbitals, which aren't counted, often outweigh it.", "At Sc1, Vzz is under 0.005 in size, and is counted as zero.", "The gradient at Au is less sure than the known error says. Those of linear gold(I) were 11 to 38% too small, and those of square-planar gold(III) up to 1.9 mm/s off, most of all where the measured one is near zero.", "At Sc2, Sc3, Al1 and Al2, a coarser mesh of k-points may change the gradient by up to a quarter, or by 0.04 × 10²¹ V/m² where it is small.", "At Sc2 the asymmetry comes out as 0.00, and 45Sc's coupling and highest NQR line as 0.087 and 0.019 MHz. Only Vzz is given as a value, and it shows only that the gradient is near zero, since in a metal so small a one may be mostly the k-mesh's noise."]}, "run_times": {"this_property": ["r²SCAN single point with electric field gradients (10 atoms, 2,028 k-points): 1.9 min on 4 vCPUs (Intel Xeon).", "r²SCAN single point with electric field gradients on a coarser k-mesh as a check (10 atoms, 1,014 k-points): 64 s on 4 vCPUs (Intel Xeon).", "r²SCAN single point (10 atoms, 484 k-points): 18 s on 4 vCPUs (AMD EPYC).", "Together these used 13 vCPU-minutes."]}}